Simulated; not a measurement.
{"formula": "Mg8RhBi2", "space_group": "C2/m", "property": "relaxed structure and formation energy", "method": {"name": "r²SCAN", "program": "our DFT code", "known_error": "On alloys and other crystals with few anions or none in our tests, it missed measured formation enthalpies by 0.05 eV per atom and volumes by 1.5% on average. Its competing phases and elements may have used any of our builds. Put on one zero, their energies agreed within 0.13 meV per atom in nine of ten, but about one magnetic run in fifty ended in another state."}, "notes": ["A learned potential took the relaxation's first steps, and DFT finished it. No distortion of lower symmetry was looked for, except any that an order of spins or orbitals brings, so the crystal may be unstable against one.", "The values with spin–orbit coupling rest on a further run, with no atom moved. All the others leave it out. In our tests on six compounds, our DFT code and VASP differed by 0.01 eV per atom on average in the coupling's effect on the formation energy.", "The hull is built from a list of measured and predicted phases of these elements, in the same method. Most of those were relaxed by a learned potential and then loosely by DFT, which in a few left the potential's cell as it was.", "In our tests the cohesive energies of 22 transition metals missed by 0.4 eV per atom on average, and a compound carries its elements' errors in proportion.", "Without spin–orbit coupling, which lowers free atoms of Tl, Pb, Bi and Po, the cohesive energy is too high.", "The states at the Fermi level are averaged over about 0.1 eV.", "A label such as Mg1 counts that element's sites, in the structure's order.", "The formation energy is relative to hcp Mg, fcc Rh and rhombohedral Bi.", "Our list of phases has no other structure of this formula, so none was compared."], "values": {"formation_energy_eV_per_atom": -0.201, "energy_above_hull_meV_per_atom": 88, "cohesive_energy_eV_per_atom": 2.35, "band_gap_eV": 0.0, "states_at_fermi_level_per_eV_per_atom": 0.32, "unenhanced_sommerfeld_coefficient_mJ_per_K2_per_mol_of_atoms": 0.76, "density_g_per_cm3": 4.73, "volume_Å3_per_atom": 22.82, "magnetic_order": "none", "formation_energy_with_spin_orbit_eV_per_atom": -0.184, "band_gap_with_spin_orbit_eV": 0.0, "states_at_fermi_level_with_spin_orbit_per_eV_per_atom": 0.32, "dimensions_of_bonding": 3, "is_polar": false, "nearest_neighbours_Å": {"Mg–Rh": 2.63, "Mg–Bi": 2.98}, "neighbours": {"Mg1": "1 Rh at 2.64 Å, 6 Mg at 2.98 to 3.36 Å and 2 Bi at 3.11 Å", "Mg2": "1 Rh at 2.63 Å, 5 Mg (2 at 2.99, 2 at 3.07 and 1 at 3.28 Å) and 3 Bi (1 at 3.07 and 2 at 3.11 Å)", "Mg3": "3 Bi (1 at 2.98 and 2 at 3.33 Å) and 6 Mg (1 at 2.98, 3 at 3.07 and 2 at 3.21 Å) [1 more Bi at 3.92 Å]", "Mg4": "2 Rh at 2.76 Å, 7 Mg at 2.95 to 3.07 Å and 1 Bi at 3.21 Å", "Rh": "8 Mg (2 at 2.63, 2 at 2.64 and 4 at 2.76 Å)", "Bi": "9 Mg at 2.98 to 3.33 Å [2 more Mg at 3.90 to 3.92 Å]"}, "lowest_mixture_of_other_formulas": [{"formula": "Mg44Rh7", "space_group": "F-43m", "share_of_atoms": 0.464, "formation_energy_eV_per_atom": -0.228, "structure_is_from": "the Materials Project"}, {"formula": "Mg3Bi2", "space_group": "Ia-3", "share_of_atoms": 0.455, "formation_energy_eV_per_atom": -0.324, "structure_is_from": "the Materials Project"}, {"formula": "Mg2Rh", "space_group": "I4/mmm", "share_of_atoms": 0.082, "formation_energy_eV_per_atom": -0.429, "structure_is_from": "the Materials Project"}], "energy_above_that_mixture_meV_per_atom": 88}, "structure": {"cell": {"a": 17.007, "b": 4.662, "c": 6.859, "beta": 112.62}, "sites": [["Mg", "4i", 0.0804, 0, 0.4149], ["Mg", "4i", 0.1417, 0, 0.9297], ["Mg", "4i", 0.3354, 0, 0.7617], ["Mg", "4i", 0.477, 0, 0.1865], ["Rh", "2a", 0, 0, 0], ["Bi", "4i", 0.3129, 0, 0.3093]], "relaxed_in": "r²SCAN", "before_relaxation": {"source": "a calculated one from the Alexandria database", "space_group": "C2/m", "cell": {"a": 16.874, "b": 4.757, "c": 6.882, "beta": 111.58}, "sites": [["Mg", "4i", 0.0852, 0, 0.4072], ["Mg", "4i", 0.1419, 0, 0.9225], ["Mg", "4i", 0.3305, 0, 0.7711], ["Mg", "4i", 0.4789, 0, 0.1898], ["Rh", "2a", 0, 0, 0], ["Bi", "4i", 0.3131, 0, 0.3153]]}}, "notes_on_the_results": {"notes": ["No lower state came from starting with parallel or opposed spins."]}, "run_times": {"relaxation_and_ground_state": ["The learned potential PET-MAD, first guess at the structure, which DFT may not use (11 atoms): 11 s on 4 vCPUs (AMD EPYC).", "Our DFT code, r²SCAN single point, 5 runs (11 atoms): from 13 s (135 k-points, light settings) to 18 s (50 k-points, spin-polarised) on 4 vCPUs (AMD EPYC), summing to 80 s.", "Our DFT code, r²SCAN single point, 7 runs: from 9 s (11 atoms, 135 k-points, spin-polarised, light settings) to 21 s (22 atoms, 80 k-points, spin-polarised, light settings) on 16 vCPUs (AMD EPYC), summing to 97 s.", "Our DFT code, r²SCAN relaxation, 2 runs (11 atoms): 26 s (384 k-points, 5 steps) and 28 s (160 k-points, 15 steps) on 16 vCPUs (AMD EPYC).", "Our DFT code, r²SCAN single point with band energies (11 atoms, 200 k-points, bands at 278 k-points): 14 s on 16 vCPUs (AMD EPYC).", "Our DFT code, r²SCAN single point with density of states (11 atoms, 100 k-points, 800-point k-mesh for the density of states): 10 s on 16 vCPUs (AMD EPYC).", "Our DFT code, r²SCAN+SOC single point with density of states (11 atoms, 100 k-points, 800-point k-mesh for the density of states): 36 s on 16 vCPUs (AMD EPYC).", "Together these used 62 vCPU-minutes."]}}